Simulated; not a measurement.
{"film": "amorphous InGaZnO₄", "defect": "one H in an oxygen vacancy", "method": "Plane-wave PAW DFT in VASP 6.6.1, with the potentials In_d, Ga_d_GW, Zn, O and H, at 450 eV, in a periodic amorphous cell of about 72 metal atoms, made self-consistent at the one k-point (¼, ¼, ¼). Each run begins with a rough one in PBEsol, which in a charged cell gives a BRMIX warning, as it starts from neutral atoms. Every run is a single point at a structure that r²SCAN relaxed in our DFT code, in a cell that a learned potential had quenched. A defect's structure is a minimum from a search about one site. It needn't be the lowest there, nor its charge the stable one. The cell has one defect for about 100 O, and a uniform background cancels any charge. Its O are matched to the perfect film's by the least movement, which also names any vacant site, and a distance from the defect is from the nearest of that site and its H. r²SCAN and LAK are meta-GGAs, and HSE06 is a screened hybrid. A shift is a core electron's binding energy, as XPS sees it, less its element's mean in the perfect cell. An initial-state shift has no hole, and is that of the depth of r²SCAN's 1s level, for the metals too. A shift with the hole comes from the cost in total energy of taking an electron from one atom's O 1s, In 3d, Ga 2p or Zn 2p shell and out of the cell, while the valence electrons relax, without spin, and the atoms and the other core electrons are held. That cost less the 1s level's depth is set against its mean over eight O, or two atoms of that metal, drawn at random from the perfect cell, and the difference is added to the initial-state shift. A defect's cell is aligned with the perfect one on the levels of the half of the atoms that lie furthest from the defect. The atoms described are any hydroxyl's O, the nearest metal to any H on metal and, where electrons are trapped, the nearby metal or pair of metals whose spheres gain most s electrons in r²SCAN. Beside an H, those must also match the metals that hold the electrons in our DFT code. If that leaves no O or no metal, the most changed one is added, which is that within 4 Å whose 1s level the defect moves most, up or down. In, Ga and Zn count as bonded to O within 2.65, 2.35 and 2.5 Å, and to H within 2.45, 2.2 and 2.25, and H to O within 1.3.", "film's_making": "The film is modelled by 8 cubic, periodic and stoichiometric cells of 168 atoms, with no surface and no hydrogen of their own. A learned potential cooled each from a melt, at 10 K/ps from 1,900 to 700 K, at no pressure. r²SCAN relaxed the cells to zero pressure, though a cube keeps a shear stress of about 1 GPa, and aged them: it put a vacancy (neutral, and +2) or a proton at each O, or a hydride beside each metal atom, relaxed, undid that and relaxed again, and kept any form that was over 0.04 eV lower with no O–O or metal–metal bond. A wider search can still find lower ones. A sputtered or ALD film isn't made so, and its structure may differ.", "known_errors": "An initial-state shift can have the wrong sign beside a defect: in our first 450 or so defects, r²SCAN's hole added 0.4 to 1.0 eV at a hydroxyl, and took 0.3 to 1.0 eV from a metal with trapped electrons, 0.2 ± 0.1 from a hydride's metal and 0.1 ± 0.2 from an O beside a vacancy. Beside a charged defect that was alone, with no free carriers, the shifts would be roughly 0.2 eV higher for each positive charge and lower for each negative one, which can be 100% of them, and that isn't added. The few drawn atoms leave the zero of the shifts with a hole unsure by about 0.04 eV, or 8% of a shift of 0.5 eV. In five defects' cells, a cutoff of 600 eV or four k-points moved r²SCAN's shifts by at most 0.01 eV, or 2% of their mean size. Between gases, such shifts were within about 5% of those of PySCF with all electrons, though each metal had only two or three gases. No larger cell was tried, and no second code has repeated a film.", "lab_check": "Against hydroxyls' measured O 1s shifts in eight crystalline hydroxides and oxyhydroxides, r²SCAN's were 14% (0.16 eV) off on average, mostly too small, which passes our bar of 25%. LAK's and HSE06's were 12% off. In amorphous InGaZnO₄, ZnGa₂O₄ and ZnAl₂O₄, seven separations of O 1s from a metal's line, less the same in that metal's own oxide, were 92% (0.23 eV) off in r²SCAN, which misses that bar, though the sources themselves scatter by 0.1 to 0.3 eV. The shifts of metal–metal bonds in GaSe and InSe had the right sign and were 33% too small, but are too few for a test. No shift at a vacancy or a hydride was checked.", "series": "XPS shifts: single H atoms in oxygen vacancies in amorphous InGaZnO₄", "cell": {"name": "cell 3, site 72", "atoms_with_no_defect": "In24 Ga24 Zn24 O96", "side_Å": 12.92, "film's_density_g/cm³": 5.84}, "charge": "+1", "hydrogen_is": "H on metal", "metals_about_the_vacant_site_in_the_perfect_film": "In2GaZn", "atoms_within_4_Å_of_the_defect_or_described_below,_by_their_numbers_in_this_cell,_xyz_in_Å": "the vacant site: -0.08 -0.13 -0.34; H 167: 0.00 0.00 0.00; Ga 30: -1.18 1.12 -0.07; In 17: 1.50 -0.76 1.31; O 94: -2.26 0.40 -1.41; Zn 63: 0.87 0.34 -2.69; O 164: -0.52 2.68 -0.63; In 15: -2.36 -1.63 -0.99; O 141: -0.10 -0.38 2.79; O 100: 1.76 1.38 1.72; O 160: -0.69 -2.40 -1.91; O 92: 0.81 -2.68 0.89; O 139: -2.16 1.38 1.47; O 80: 2.00 -1.05 -2.27; Zn 60: -2.04 -0.50 2.13; O 165: -2.30 -2.04 1.01; Zn 67: 0.81 -3.24 -0.95; O 124: 2.07 1.88 -2.15; O 82: -0.57 1.13 -3.56; O 88: 3.34 -1.11 0.21; Ga 45: 0.66 1.28 3.25; Ga 25: 1.12 3.26 -1.43; Zn 50: 3.53 -0.01 -1.58; Ga 35: -2.47 1.00 -3.29", "atoms": [{"line": "O 1s of atom 80", "is": "the most changed O within 4 Å", "neighbours_(and_how_many_O_each_metal_has)": "Zn at 1.84 Å (3 O), Zn at 1.97 Å (5 O), In at 2.08 Å (5 O)", "from_the_defect_Å": 2.98, "in_the_perfect_film": "Zn at 1.90 Å (4 O), Zn at 1.93 Å (5 O), In at 2.05 Å (5 O)", "moved_from_there_Å": 0.14, "initial-state_shift_in_r²SCAN_eV": -0.25, "of_which_the_change_from_the_perfect_film_eV": 0.43, "shift_with_the_hole_eV": {"r²SCAN": -0.36, "LAK": -0.37, "HSE06": -0.41}}, {"line": "Ga 2p of atom 30", "is": "the nearest metal to an H on metal", "neighbours": "O at 1.78, 1.85 and 1.87 Å; H at 1.63 Å; nearest metal Zn at 2.87 Å", "from_the_defect_Å": 1.63, "in_the_perfect_film": "O at 1.78, 1.84, 1.85 and 1.90 Å; nearest metal Zn at 2.88 Å", "moved_from_there_Å": 0.18, "initial-state_shift_in_r²SCAN_eV": 0.36, "of_which_the_change_from_the_perfect_film_eV": 0.29, "shift_with_the_hole_eV": {"r²SCAN": 0.16, "LAK": 0.15, "HSE06": 0.18}}], "other_atoms_within_4_Å": {"columns": "the atom (and its neighbours), its distance from the defect in Å, its initial-state shift in r²SCAN, and the change in that from the perfect film, in eV", "rows": ["In 17 (5 O and 1 H, was 6 O) 2.13 0.17 0.32", "O 94 (InGa2, was InGa2Zn) 2.49 0.34 -0.06", "Zn 63 (3 O, was 4 O) 2.58 0.69 0.90", "O 164 (Ga3) 2.80 0.07 0.02", "In 15 (4 O, was 5 O) 2.80 -0.21 0.03", "O 141 (InGaZn2) 2.82 0.07 0.03", "O 100 (In2Ga) 2.82 -0.04 0.06", "O 160 (InGaZn) 2.83 0.13 0.07", "O 92 (InGaZn) 2.94 0.03 0.18", "O 139 (GaZn3) 2.96 0.41 -0.05", "Zn 60 (4 O) 2.99 -0.20 0.01", "O 165 (In2Zn) 3.22 -0.19 0.10", "Zn 67 (4 O) 3.30 -0.07 0.05", "O 124 (InGaZn2) 3.45 -0.04 0.14", "O 82 (Ga2Zn) 3.50 0.19 0.12", "O 88 (In2Zn2) 3.52 -0.10 0.14", "Ga 45 (4 O) 3.55 -0.12 -0.06", "Ga 25 (4 O) 3.73 -0.26 0.00", "Zn 50 (5 O) 3.82 -0.04 0.11", "Ga 35 (5 O) 3.96 0.10 -0.03"]}, "initial-state_shifts_in_r²SCAN_of_the_cell's_95_O": {"mean_change_from_the_perfect_film_of_the_12_within_4_Å_eV": 0.1, "greatest_eV": {"here": 0.97, "at_the_same_sites_in_the_perfect_film": 1.0}, "number_over_+0.8_eV": {"here": 2, "at_the_same_sites_in_the_perfect_film": 2}}, "rough_addition_to_the_shifts_beside_the_defect_if_it_were_alone,_with_no_background_or_free_carriers,_as_a_point_charge_in_the_film's_calculated_static_permittivity_eV": 0.2, "mean_seconds_for_one_hole_on_16_vCPUs,_with_the_last_two_starting_from_r²SCAN's_orbitals": {"the start in PBEsol": 330, "r²SCAN": 545, "LAK": 640, "HSE06": 3363}, "run_times": ["r²SCAN ground state, with core levels and field gradients, in VASP, 2 runs (168 atoms): 440 to 925 s each on 16 vCPUs (AMD EPYC).", "single points with a core hole in r²SCAN, then LAK, then HSE06, in VASP, 2 runs (168 atoms): 4,807 to 4,953 s each on 16 vCPUs (Intel Xeon).", "LAK ground state, with core levels and field gradients, in VASP (168 atoms): 813 s on 16 vCPUs (AMD EPYC).", "HSE06 ground state, with core levels and field gradients, in VASP (168 atoms): 2,794 s on 16 vCPUs (Intel Xeon)."]}